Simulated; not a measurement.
{"formula": "ZnS", "space_group": "P6_3mc", "property": "Pockels effect", "method": {"name": "r²SCAN perturbation theory for χ⁽²⁾, the Raman tensors, the Born charges and the vibrations at Γ, in a clamped cell at 0 K and at low optical frequency", "program": "The DFT code, with our own scripts for combining those by Veithen, Gonze and Ghosez's formula", "known_error": "In our tests on ten bulk crystals with gaps over 1.5 eV in r²SCAN, a main entry was typically 16% from the measured one and 0.6 to 1.3 times it, but three or four times off against films of AlN and GaN, and other entries were rougher."}, "notes": ["r is in Voigt's notation, with x along a and z along c. Symmetry gives the entries that aren't listed, and all change sign in the inverted crystal.", "Each largest value is over all polarisations of the light and directions of the field. The field's sense, which isn't given, is the one that makes r positive, and its parts' signs follow that.", "A field E changes the refractive index n by −n³rE/2.", "The remaining notes are on the crystal's structure and ground state.", "The gap in r²SCAN is typically 20 to 30% too narrow, by our tests."], "values": {"largest_r_pm_per_V": 2.08, "largest_n3r_pm_per_V": 26.4, "largest_n3r_over_the_permittivity_along_the_field_pm_per_V": 3.09, "of_the_largest_r": {"light_polarised": "along c", "field": "along c", "electrons_part_pm_per_V": 1.56, "ions_part_pm_per_V": 0.52, "clamped_permittivity_along_the_field": 8.54, "vibrations_that_give_most": [{"frequency_cm-1": 273, "part_pm_per_V": 0.52, "kinetic_energy": "67% on S and 33% on Zn"}]}, "r_pm_per_V": {"r33": -2.08, "r13": 1.03, "r51": 1.03}, "electrons_parts_pm_per_V": {"r33": -1.56, "r13": 0.76, "r51": 0.76}, "ions_parts_pm_per_V": {"r33": -0.52, "r13": 0.27, "r51": 0.27}, "refractive_indices_for_light_polarised": {"across c": 2.329, "along c": 2.331}}, "measured": ["Measured on ZnS (wurtzite, P63mc): refractive index 2.33 (single crystal, at 671 nm, in the basal plane, artificial crystals, microscope).", "Measured on ZnS (wurtzite, P63mc): refractive index 2.35 (single crystal, at 671 nm, along c, artificial crystals, microscope).", "Measured on ZnS (wurtzite, P63mc): refractive index 2.26 (at 2000 nm, in the basal plane).", "Measured on ZnS (α (hexagonal), P63mc): refractive index 2.27 (at 5300 nm, along c).", "Measured on ZnS (hexagonal, P63mc): refractive index 2.35 (at 633 nm, in the basal plane)."], "structure": {"cell": {"a": 3.811, "c": 62.244}, "sites": [["Zn", "2a", 0, 0, 0], ["Zn", "2a", 0, 0, 0.15], ["Zn", "2a", 0, 0, 0.2999], ["Zn", "2b", "1/3", "2/3", 0.05], ["Zn", "2b", "1/3", "2/3", 0.1999], ["Zn", "2b", "1/3", "2/3", 0.3499], ["Zn", "2b", "1/3", "2/3", 0.45], ["Zn", "2b", "1/3", "2/3", 0.6], ["Zn", "2b", "1/3", "2/3", 0.7499], ["Zn", "2b", "1/3", "2/3", 0.9], ["S", "2a", 0, 0, 0.0375], ["S", "2a", 0, 0, 0.1874], ["S", "2a", 0, 0, 0.3374], ["S", "2b", "1/3", "2/3", 0.0875], ["S", "2b", "1/3", "2/3", 0.2374], ["S", "2b", "1/3", "2/3", 0.3874], ["S", "2b", "1/3", "2/3", 0.4875], ["S", "2b", "1/3", "2/3", 0.6375], ["S", "2b", "1/3", "2/3", 0.7874], ["S", "2b", "1/3", "2/3", 0.9375]], "relaxed_in": "r²SCAN", "starting_structure": "a calculated one from the Materials Project"}, "ground_state": {"method": "r²SCAN", "program": "dft", "energy_above_hull_meV_per_atom": 0, "magnetic_order": "none"}, "notes_on_the_results": {"notes": ["The electrons' response keeps r²SCAN's own gap, which is about 2.7 eV on its k-mesh, though a mesh can miss the band edges. The cell is clamped, as above its acoustic resonances, so the part that a piezoelectric strain adds is left out.", "The product n³r is largest for about the same light and field as r.", "The ratio of n³r to the clamped permittivity along the field is largest for about the same light and field as r."]}, "run_times": {"this_property": ["r²SCAN DFPT Raman tensors and χ⁽²⁾ with their ground state (40 atoms, 36 k-points, 121-point k-mesh for the density and further k-points of its own for the field's response): 15 min on 16 vCPUs (AMD EPYC).", "r²SCAN DFPT Γ-point phonons, permittivity and Born charges with their ground state (40 atoms, 49 k-points, further k-points of its own for the field's response): 12 min on 16 vCPUs (AMD EPYC).", "Together these used 7.3 vCPU-hours."]}}